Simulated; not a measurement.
{"formula": "Rb2NaMnF6", "space_group": "I4/mmm", "property": "effective masses", "method": {"name": "r²SCAN+U without spin–orbit coupling or phonons, as the bare bands' conductivity masses, averaged over each edge's carriers at 300 K", "program": "The DFT code and BoltzTraP2 26.3.1"}, "notes": ["A carrier's mass is the harmonic mean over directions.", "The distance to the next band is the least at one k-point, among the states within 0.1 eV of the edge.", "A density-of-states mass is that of one band with both spins which would hold as many carriers.", "The moments are held in their order, which a real crystal may have lost at 300 K. Another order, even of nearly the same energy, can halve or double a heavy mass.", "Values are capped at 50 mₑ. A heavier mass is only rough, and the interpolation's noise can make it far too light.", "These masses can depend strongly on the U, and with the same U two codes differed by a quarter in one of our tests. Real carriers in such a crystal may hop as small polarons, which are left out.", "Coordinates of k are in the reciprocal axes of the conventional cell.", "The remaining notes are on the crystal's structure and ground state.", "In our tests on five chlorides and bromides, the gap in r²SCAN with a U was up to 1.5 eV too narrow. We have tested no fluoride, whose gap may be several eV too narrow.", "r²SCAN+U can choose the wrong magnetic order, or give one to a crystal that really has none."], "caution": "Some of these results are doubtful; see the notes after them.", "values": {"electron_mass_mₑ": 5.4, "electron_masses_by_direction_mₑ": {"in the ab plane": 3.6, "along c": "over 50"}, "electron_density_of_states_mass_mₑ": 5.6, "effective_density_of_conduction_states_at_300_K_per_cm3": 3.3e+20, "conduction_bottom_at": "zone-boundary point k = (0.5, 0.5, 0.5)", "distance_to_the_next_conduction_band_of_its_spin_eV": "over 5", "distance_to_the_conduction_bottom_of_the_other_spin_eV": 2.11, "hole_mass_mₑ": 11, "hole_masses_by_direction_mₑ": {"in the ab plane": 16, "along c": 6.4}, "hole_density_of_states_mass_mₑ": 7.0, "effective_density_of_valence_states_at_300_K_per_cm3": 4.6e+20, "valence_top_at": "Γ", "distance_to_the_next_valence_band_of_its_spin_eV": 1.73, "distance_to_the_valence_top_of_the_other_spin_eV": 2.1}, "structure": {"cell": {"a": 5.879, "c": 8.704}, "sites": [["Rb", "4d", 0, 0.5, 0.25], ["Na", "2a", 0, 0, 0], ["Mn", "2b", 0, 0, 0.5], ["F", "4e", 0, 0, 0.2587], ["F", "8h", 0.2747, 0.2747, 0]], "relaxed_in": "r²SCAN+U (U = 1.7 eV on Mn)", "starting_structure": "a measured one from the Crystallography Open Database"}, "ground_state": {"method": "r²SCAN+U", "program": "dft", "energy_above_hull_meV_per_atom": 0, "magnetic_order": "ferromagnetic", "kind_of_order_is_decided_in_this_method": false}, "notes_on_the_results": {"notes": ["Electrons, whose edge lies at the zone-boundary point k = (0.5, 0.5, 0.5): 3.62 mₑ in the ab plane and 320 along c, with a harmonic mean of 5.40. Their density-of-states mass, that of one band with both spins which would hold as many carriers as all their valleys do, is 5.56 mₑ. At the edge's own wavevector, the next band of its spin lies 7.01 eV higher. Among the states within 0.1 eV of the edge, that vertical distance falls to about 5.19 eV. The other spin's edge lies about 2.11 eV higher.", "The gap of these bands, 1.67 eV, is well under HSE06's, 3.52, but HSE06 can overstate the gaps of such compounds, so either may be the nearer.", "The remaining notes are on the crystal's structure and ground state.", "The magnetic order is undecided, since the lowest states are too close to rank with confidence.", "The gap depends on the order: in r²SCAN+U and on the same k-points, another state, with opposed spins and no net moment, has a gap that is 0.16 eV wider."], "on_the_method": {"known_error": "We have no test on magnets or on bands as narrow as its electrons' and holes', whose masses depend strongly on the functional and the U, and whose real carriers often hop as small polarons."}}, "run_times": {"this_property": ["r²SCAN+U single point with band energies, 4 runs (10 atoms, 432 k-points, spin-polarised): from 9 s (bands at 40 k-points) to 26 s (bands at 320 k-points) on 16 vCPUs (AMD EPYC), summing to 81 s.", "BoltzTraP2, band interpolation and Boltzmann transport (10 atoms, 2 bands, 199 irreducible k-points): 3 s on 4 vCPUs (Intel Xeon).", "Together these used 22 vCPU-minutes."]}}